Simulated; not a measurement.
{"formula": "BaN2Br2", "space_group": "P-3m1", "property": "relaxed structure and formation energy", "method": {"name": "r²SCAN+rVV10", "program": "dft"}, "notes": ["A learned potential took the relaxation's first steps, and DFT finished it. No distortion of lower symmetry was looked for, except any that an order of spins or orbitals brings, so the crystal may be unstable against one.", "The hull is built from a list of measured and predicted phases of these elements, in the same method. Most of those were relaxed by a learned potential and then loosely by DFT, which in a few left the potential's cell as it was.", "The formation energy is relative to bcc Ba, N₂ molecules and solid Br₂.", "Our list of phases has no other structure of this formula, so none was compared.", "The gap in r²SCAN+rVV10 is typically 20 to 30% too narrow, by our tests."], "structure": {"cell": {"a": 5.08, "c": 7.316}, "sites": [["Ba", "1a", 0, 0, 0], ["N", "2c", 0, 0, 0.4253], ["Br", "2d", "1/3", "2/3", 0.1924]], "relaxed_in": "r²SCAN+rVV10", "before_relaxation": {"source": "a calculated one from the Alexandria database", "space_group": "P-3m1", "cell": {"a": 5.16, "c": 7.793}, "sites": [["Ba", "1a", 0, 0, 0], ["N", "2c", 0, 0, 0.4286], ["Br", "2d", "1/3", "2/3", 0.1798]]}}, "values": {"formation_energy_eV_per_atom": -1.486, "energy_above_hull_meV_per_atom": 66, "cohesive_energy_eV_per_atom": 4.44, "band_gap_eV": 4.44, "gap_is_direct": true, "least_direct_gap_eV": 4.44, "density_g_per_cm3": 3.3, "volume_Å3_per_atom": 32.7, "magnetic_order": "none", "dimensions_of_bonding": 3, "is_polar": false, "nearest_neighbours_Å": {"N–N": 1.09, "Ba–N": 3.11, "Ba–Br": 3.25}, "neighbours": {"Ba": "2 N at 3.11 Å and 6 Br at 3.25 Å", "N": "1 N at 1.09 Å and 1 Ba at 3.11 Å", "Br": "3 Ba at 3.25 Å"}, "lowest_mixture_of_other_formulas": [{"formula": "BaBr2", "space_group": "Pnma", "share_of_atoms": 0.6, "formation_energy_eV_per_atom": -2.556, "structure_is_from": "the Materials Project"}, {"formula": "N2", "space_group": "P4_2/mnm", "share_of_atoms": 0.4, "formation_energy_eV_per_atom": -0.047, "structure_is_from": "the Materials Project"}], "energy_above_that_mixture_meV_per_atom": 66}, "notes_on_the_results": {"notes": ["Through its 2 N and 6 Br, Ba shares edges with 6 Ba.", "No moments survive from a start with parallel spins.", "The band gap is direct, at Γ."], "on_the_method": {"known_error": "On compounds with a large volume per atom in our tests, it missed measured formation enthalpies by 0.06 eV per atom and volumes by 1.7% on average. Its competing phases and elements may have used any of our builds. Put on one zero, their energies agreed within 0.13 meV per atom in nine of ten, but about one magnetic run in fifty ended in another state."}}, "run_times": {"relaxation_and_ground_state": ["The learned potential PET-MAD, first guess at the structure, which DFT may not use (5 atoms): 9 s on 4 vCPUs (AMD EPYC).", "r²SCAN+rVV10 single point, 2 runs (5 atoms): 8 s (75 k-points, spin-polarised) and 10 s (288 k-points) on 4 vCPUs (Intel Xeon).", "r²SCAN+rVV10 relaxation (5 atoms, 75 k-points, 7 steps): 11 s on 4 vCPUs (Intel Xeon).", "r²SCAN+rVV10 single point with band energies, 2 runs (5 atoms, 72 k-points): 6 s (bands at 4 k-points) and 18 s (bands at 60 k-points) on 4 vCPUs (Intel Xeon).", "Together these used 4.1 vCPU-minutes."]}}